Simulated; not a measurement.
{"formula": "Sc4Hf4Zr", "space_group": "C2/m", "property": "electric field gradients and quadrupole couplings", "method": {"name": "r²SCAN", "program": "dft", "known_error": "In our tests on 74 crystals, 83 quadrupole couplings of various elements lay typically 10% from the measured ones, and within 25% four times in five, though small ones can be far off."}, "notes": ["The gradients are for atoms at rest. Vzz is the tensor's principal value of largest size. A coupling is the size of eQVzz/h, for the isotope's tabulated quadrupole moment Q (Stone, IAEA, INDC(NDS)-0833, 2021). A site's number counts its element's sites in the structure's order.", "Spin–orbit coupling is left out, which can move the gradients at and beside Hf. In our tests it moved some heavy elements' by next to nothing, and Bi's in Bi₂Se₃ by over half."], "caution": "Some of these results are doubtful; see the notes after them.", "structure": {"cell": {"a": 15.48, "b": 3.204, "c": 8.636, "beta": 101.14}, "sites": [["Sc", "4i", 0.1515, 0, 0.5797], ["Sc", "4i", 0.1736, 0, 0.2349], ["Hf", "4i", 0.3355, 0, 0.083], ["Hf", "4i", 0.4905, 0, 0.6773], ["Zr", "2a", 0, 0, 0]], "relaxed_in": "r²SCAN", "starting_structure": "a calculated one from the Alexandria database"}, "values": {"sites": {"Sc1": {"Vzz_1e21_V_per_m2": -2.45, "asymmetry": 0.35, "Vzz_axis": "along b (towards a neighbouring Sc)", "isotope": "45Sc", "quadrupole_coupling_size_MHz": 13.0, "highest_NQR_line_MHz": 2.75}, "Sc2": {"Vzz_1e21_V_per_m2": -2.34, "asymmetry": 0.44, "Vzz_axis": "towards a neighbouring Hf", "isotope": "45Sc", "quadrupole_coupling_size_MHz": 12.4, "highest_NQR_line_MHz": 2.61}, "Hf1": {"Vzz_1e21_V_per_m2": -12.9, "asymmetry": 0.61, "isotope": "177Hf", "quadrupole_coupling_size_MHz": 1052, "highest_NQR_line_MHz": 217}, "Hf2": {"Vzz_1e21_V_per_m2": -11.9, "asymmetry": 0.49, "isotope": "177Hf", "quadrupole_coupling_size_MHz": 966, "highest_NQR_line_MHz": 202}, "Zr": {"Vzz_1e21_V_per_m2": 9.44, "asymmetry": 0.27, "isotope": "91Zr", "quadrupole_coupling_size_MHz": 40.2, "highest_NQR_line_MHz": 11.9}}}, "ground_state": {"method": "r²SCAN", "program": "dft", "energy_above_hull_meV_per_atom": 46, "magnetic_order": "none"}, "notes_on_the_results": {"notes": ["At Hf1, Hf2 and Zr, a coarser mesh of k-points may change the gradient by up to a quarter, or by 0.04 × 10²¹ V/m² where it is small."]}, "run_times": {"this_property": ["r²SCAN single point with electric field gradients, 2 runs (9 atoms): 29 s (960 k-points) and 61 s (2,430 k-points) on 16 vCPUs."]}}